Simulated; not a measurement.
{"formula": "Ca4As2Te", "space_group": "Fd-3m", "property": "refractive index and optical absorption", "method": {"name": "r²SCAN+rVV10 by independent particles, moved to HSE06's gap, without excitons, local fields, phonons or spin–orbit coupling", "program": "dft", "known_error": "In our tests on 54 crystals with direct gaps over 1.2 eV, it missed the refractive index measured below the gap by 3% on average, while Abbe numbers were about a quarter too high, and absorption near the edge was often only half the measured."}, "notes": ["If p, d or f levels of Te form a band edge, spin–orbit coupling mixes them, which can brighten a weak or forbidden transition, though not one that parity forbids.", "The onsets share the error of HSE06's gap. In our tests on 150 semiconductors to which it gave 1 to 4 eV, HSE06 missed the measured gap by 0.3 eV on average, and was up to about 1 eV too narrow in ionic ones.", "The remaining notes are on the crystal's structure and ground state.", "The gap in r²SCAN+rVV10 is typically 20 to 30% too narrow, by our tests."], "caution": "Some of these results are doubtful; see the notes after them.", "values": {"refractive_index_at_long_wavelengths": 2.33, "electronic_permittivity": 5.44, "refractive_index_at_589_nm": 2.58, "abbe_number": null, "onset_of_direct_absorption_at_1_per_μm_eV": 2.81, "onset_above_band_gap_eV": 0.74, "onset_of_direct_absorption_at_10_per_μm_eV": 3.05, "direct_absorption_at_589_nm_per_μm": 0, "efficiency_of_an_ideal_solar_cell_0.5_μm_thick_by_direct_absorption_percent": 6.6}, "structure": {"origin_choice": 2, "cell": {"a": 12.483}, "sites": [["Ca", "32e", 0.2323, 0.2323, 0.2323], ["As", "16c", 0, 0, 0], ["Te", "8b", 0.375, 0.375, 0.375]], "relaxed_in": "r²SCAN+rVV10", "starting_structure": "a calculated one from the Alexandria database"}, "ground_state": {"method": "r²SCAN+rVV10", "program": "dft", "energy_above_hull_meV_per_atom": 107, "magnetic_order": "none"}, "notes_on_the_results": {"notes": ["Every transition is moved up by 0.36 eV, which makes the least direct gap 2.08 eV, as in HSE06. That is also its band gap.", "The transition across r²SCAN+rVV10's least direct gap, at Γ, is forbidden or nearly so: its Kane energy 2|p|²/m is under 0.01 eV. The first transition at that point whose mean Kane energy is 1 eV or more lies 0.79 eV higher.", "Direct absorption that is under 1 per μm, but can still matter in a thick piece, begins at the least direct gap of 2.08 eV.", "Up to 9 eV, the mean ε₂, smoothed by 0.1 eV, has peaks of 7.2 at 4.0 eV and 8.4 at 5.1 eV.", "The index rises by 0.2659 from 656 to 486 nm, for an Abbe number of 5.9, which doesn't count, since the crystal absorbs at or near those wavelengths.", "Sunlight (AM1.5G) offers 12.9 mA/cm² above the band gap of 2.08 eV, of which a film 500 nm thick on a mirror, with no reflection at its front, absorbs 4.1. With only the radiative loss of a perfect absorber with that gap, a film's efficiency would be 6.6%.", "Spin–orbit coupling, which is left out, narrows the least direct gap by 0.05 eV, and may move the onsets by as much.", "The remaining notes are on the crystal's structure and ground state.", "The crystal lies 107 meV per atom above another structure of this formula, one from our own calculations in space group I-42d."]}, "run_times": {"this_property": ["HSE06 single point with band energies (14 atoms, 3×3×3 k-mesh, bands at 3 k-points): 22 s on 16 vCPUs (AMD EPYC).", "r²SCAN+rVV10 single point with independent-particle optics (14 atoms, 4×4×4 k-mesh, 209 bands, k·p interpolation between the k-points): 73 s on 4 vCPUs (AMD EPYC).", "r²SCAN+rVV10 single point with independent-particle optics (14 atoms, 4×4×4 k-mesh, 1 k-point for the optics, 69 empty bands): 35 s on 4 vCPUs (AMD EPYC).", "Together these used 13 vCPU-minutes."]}}